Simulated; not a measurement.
{"formula": "Y2Ag3BiS6", "space_group": "C2/m", "property": "surface energy and band edges", "of": {"face": "(1 0 0)", "terminations": ["YAgS2, with YAgS2 at 2.74 Å beneath it as cut", "AgBiS2, with YAgS2 at 2.82 Å beneath it as cut"]}, "method": {"name": "r²SCAN on a slab, with HSE06 for the band edges that are marked so", "program": "dft", "known_error": "In our tests on ten faces, ionisation energies were on average 0.4 eV off in HSE06 and 0.8 in r²SCAN, and up to 1.1 and 1.7 too low (MgO), and seven faces' affinities 0.3 and 0.4 eV off on average, and up to 0.9 and 1.2; the surface energy is untested."}, "notes": ["The band edges are the crystal's own, and leave out the face's states in the gap, which either side may hold.", "The cut breaks 6.4 Ag–S (2.83 to 2.88 Å), 3.2 Bi–S (2.81 Å) and 3.2 Y–S (2.77 Å) bonds per nm², for the two new faces together.", "The slab's two sides differ, so its energy and stress are their means, and any pair of numbers is in the order of the terminations.", "The slab is bare and stoichiometric. A learned potential (PET-OMat) chose its cut and starting positions, from which r²SCAN relaxed it, with its middle held. A reconstruction may have been missed.", "The remaining notes are on the crystal's structure and ground state.", "r²SCAN puts Cu's and Ag's filled d levels too high, so such a compound's gap is typically 0.6 to 1.1 eV too narrow, and can close.", "With spin–orbit coupling a gap in r²SCAN is usually too narrow, so it needn't be nearer the real one than the gap without."], "caution": "Some of these results are doubtful; see the notes after them.", "structure": {"cell": {"a": 17.015, "b": 4.011, "c": 7.764, "beta": 100.13}, "sites": [["Ag", "2a", 0, 0, 0], ["Ag", "4i", 0.3302, 0, 0.6794], ["Y", "4i", 0.3328, 0, 0.1698], ["Bi", "2c", 0, 0, 0.5], ["S", "4i", 0.1672, 0, 0.5866], ["S", "4i", 0.1691, 0, 0.0744], ["S", "4i", 0.4981, 0, 0.2437]], "relaxed_in": "r²SCAN", "starting_structure": "a calculated one from the Alexandria database", "slab": {"atoms": 72, "thickness_A": 25.1, "surface_cell": {"a": 7.76, "b": 8.02, "gamma": 90.0}}}, "values": {"mean_surface_energy_J_per_m2": 0.37, "ionisation_energy_eV": [4.86, 5.08], "electron_affinity_eV": [3.34, 3.55], "ionisation_energy_hse06_eV": [5.13, 5.34], "electron_affinity_hse06_eV": [3.21, 3.42], "filled_surface_states_above_valence_top_eV": 0.4, "mean_tensile_surface_stress_averaged_over_directions_N_per_m": 0.2, "outer_atoms_move_out_from_slab_middle_A": [{"Y": -0.09, "S": {"least": 0.01, "greatest": 0.68}, "Ag": {"least": -0.28, "greatest": 0.33}}, {"S": {"least": -0.18, "greatest": 0.06}, "Ag": -0.19, "Bi": -0.01}]}, "ground_state": {"method": "r²SCAN", "program": "dft", "energy_above_hull_meV_per_atom": 29, "magnetic_order": "none"}, "notes_on_the_results": {"notes": ["Relaxing forms new Ag–Ag bonds of 2.92 Å, and doubles the face's cell.", "It moves Ag atoms by up to 2.0 Å, so the values are of a face that has rearranged, and may no longer end as it was cut.", "The surface stress isn't converged with thickness: a thinner slab gives -0.1 N/m.", "The values leave out spin–orbit coupling, which takes the crystal's gap from 1.52 to 1.18 eV, and can move both band edges."]}, "run_times": {"this_property": ["The learned potential PET-OMat, first guess at the structure, which DFT may not use (12 atoms): 12 s on 4 vCPUs (AMD EPYC).", "The learned potential PET-OMat, screening and relaxations of candidate slabs, 3 runs (at most 128 atoms): from 88 s (1 face) to 9.5 min (17 faces) on 16 vCPUs (AMD EPYC), summing to 13 min.", "r²SCAN single point, 12 runs: from 9 s (24 atoms, 3×3×3 k-mesh) to 69 s (72 atoms, 9 k-points, cell with vacuum) on 16 vCPUs, summing to 6.1 min.", "r²SCAN relaxation in a fixed cell, 6 runs (cell with vacuum): from 47 s (72 atoms, 4 k-points, 6 steps) to 2.8 min (72 atoms, 4 k-points, 11 steps) on 16 vCPUs, summing to 8.7 min.", "r²SCAN single point with band energies, 3 runs (72 atoms, cell with vacuum): from 87 s (6 k-points, bands at 17 k-points) to 2.7 min (9 k-points, bands at 20 k-points) on 16 vCPUs (Intel Xeon), summing to 6.5 min.", "r²SCAN single point with band energies, 2 runs (12 atoms, bands at 1 k-point): 10 s (30 k-points) and 14 s (36 k-points) on 4 vCPUs (Intel Xeon).", "HSE06 single point with band energies (12 atoms, 36 k-points, bands at 7 k-points): 35 s on 16 vCPUs (AMD EPYC).", "HSE06 single point, 2 runs (48 atoms, 4 k-points, cell with vacuum): 52 s to 2.2 min each on 16 vCPUs.", "Together these used 10 vCPU-hours.", "These runs were for 3 cuts of its faces together."]}}